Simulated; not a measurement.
{"formula": "CaLa14Sc", "space_group": "P4/mmm", "property": "orbital make-up of the electronic states", "method": {"name": "r²SCAN, with Löwdin's projections of the states", "program": "our DFT code", "known_error": "In our tests on 61 crystals, our DFT code and VASP agreed within 0.05 eV on a centre and 1 point on a share nine times in ten, but another choice of orbitals often changes a share by 10 to 60% of itself, and typically moves a centre by 0.1 eV, or by 0.3 for an early metal's d and 0.7 for a metal's p."}, "notes": ["Our DFT code projects the states on free atoms' orbitals, made orthogonal by Löwdin's method, and our own script averages over energy, so counts and shares are approximate.", "A shell's centre is the mean energy of the middle 80% of its filled states, over all its element's atoms, and its marks are the means around their 10% and 90% points. Its count includes its share of the bonds, so a formally empty shell has one too.", "Energies are from the Fermi level, and states are counted down to −12 eV, or −17 for La 5d and Sc 3d. A shell may have gaps between its marks, so its centre is a mean and needn't be a level. Weight in a distant band can pull a mark far out, and the centre too.", "Densities of states are of both spins, and are converged to about 5%, except beside narrow peaks and in dips. Those at the Fermi level are averaged over about 0.1 eV, so beside a steep edge they take in its tail.", "The rest of the states lies in shells that aren't named, such as most elements' outer s, or in no orbital, as between the atoms. Most metals' empty p shells aren't projected on, so their neighbours' counts and shares take in part of that weight.", "The empty d shell of Ca is projected on for the shares, and not for the counts.", "The d shells of Ca, La and Sc are wide enough to take in part of the neighbours' states, so their weight in the filled states and at the Fermi level can be too high.", "The f shell of La is empty in the free atom, so its count is mixed in from other states, and its weight in the filled states and at the Fermi level depends much on the projection."], "caution": "The crystal's structure or ground state is in some doubt; see the notes after the results.", "values": {"filled_shells": {"La 5d": {"electrons_per_atom": 2.3, "centre_eV": -0.9, "lower_mark_eV": -1.6, "upper_mark_eV": -0.2}, "La 4f": {"electrons_per_atom": 0.1, "centre_eV": -0.6, "lower_mark_eV": -1.3, "upper_mark_eV": -0.1}, "Sc 3d": {"electrons_per_atom": 1.5, "centre_eV": -0.66, "lower_mark_eV": -1.3, "upper_mark_eV": -0.1}}, "states_at_the_fermi_level_per_eV_per_atom": 1.17, "mean_states_per_eV_per_atom_in_ranges_from_the_fermi_level": {"−1.5 to 0 eV": 1.54, "−0.3 to 0 eV": 1.17, "0 to 0.3 eV": 1.02, "0 to 1.5 eV": 1.69}, "shares_at_the_fermi_level_percent": {"La 5d": 72, "La 4f": 8, "Sc 3d": 7, "Ca 3d": 2, "the rest": 11}, "states_at_the_fermi_level_per_eV_per_atom_of_its_element": {"Ca 3d": 0.36, "La 5d": 0.96, "La 4f": 0.11, "Sc 3d": 1.35}}, "structure": {"cell": {"a": 7.534, "c": 10.594}, "sites": [["Ca", "1a", 0, 0, 0], ["La", "1b", 0, 0, 0.5], ["La", "1d", 0.5, 0.5, 0.5], ["La", "2e", 0, 0.5, 0.5], ["La", "2f", 0, 0.5, 0], ["La", "8r", 0.2583, 0.2583, 0.2518], ["Sc", "1c", 0.5, 0.5, 0]], "relaxed_in": "r²SCAN", "starting_structure": "a calculated one from the Alexandria database"}, "ground_state": {"method": "r²SCAN", "program": "our DFT code", "energy_above_hull_meV_per_atom": 14, "magnetic_order": "antiferromagnetic"}, "notes_on_the_results": {"notes": ["Within 1.5 eV of the Fermi level the density of states, per eV and atom and averaged over about 0.1 eV, is highest (2.37) at the upper end of that range. Within 1.5 eV of the Fermi level it is lowest (0.98) at +0.15 eV.", "The remaining notes are on the crystal's structure and ground state.", "Only some starts reach its moments, and DFT often gives such a metal moments that the real one lacks, so this one's may not be real."]}, "run_times": {"this_property": ["Our DFT code, r²SCAN single point with density of states, 2 runs (32 atoms, 75 k-points, 324-point k-mesh for the density of states, spin-polarised): 11 to 12 min each on 16 vCPUs (AMD EPYC).", "Of these, the runs added for the analysis of the shells (methods run: r²SCAN) used 2.9 vCPU-hours.", "Of these, the runs added for the analysis of the Fermi level (methods run: r²SCAN) used 3.3 vCPU-hours.", "A calculation may also rest on runs that weren't added for it."]}}